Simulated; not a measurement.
{"formula": "Sr6Pt2Ag", "space_group": "P-31m", "property": "plasma frequency and Fermi velocity", "method": {"name": "r²SCAN", "program": "The DFT code and BoltzTraP2 26.3.1", "known_error": "In our tests on 28 metals, its plasma frequencies missed the measured ones by 13% in the median and were mostly too high, most of all in the magnets Fe and FeSn, at 1.7 and 2.6 times the measured."}, "notes": ["BoltzTraP2 interpolated the bands from 522 irreducible k-points. The sums over the Fermi surface are at 300 K, without spin–orbit coupling. The plasma frequency is Drude's, unscreened. All electrons are taken to have one mean free path λ, which isn't calculated. Correlations that make electrons heavier are left out."], "values": {"plasma_frequency_eV": 2.34, "rms_fermi_velocity_1e5_m_per_s": 3.96, "resistivity_times_mean_free_path_1e-16_ohm_m2": 37.5, "lowest_plasma_frequency_eV": 1.98, "highest_plasma_frequency_eV": 2.5, "resistivity_times_mean_free_path_along_best_axis_1e-16_ohm_m2": 34.1, "resistivity_times_mean_free_path_along_worst_axis_1e-16_ohm_m2": 47.0}, "structure": {"cell": {"a": 7.573, "c": 7.215}, "sites": [["Sr", "6k", 0.3454, 0, 0.2348], ["Pt", "2c", "1/3", "2/3", 0], ["Ag", "1b", 0, 0, 0.5]], "relaxed_in": "r²SCAN", "starting_structure": "a calculated one from the Alexandria database"}, "ground_state": {"method": "r²SCAN", "program": "dft", "energy_above_hull_meV_per_atom": 38, "magnetic_order": "none"}, "notes_on_the_results": {"notes": ["The plasma frequency is 2.50 eV in the ab plane and 1.98 along c, with a root mean square of 2.34. On their own k-mesh, these sums have 0.53 states per eV and atom at the Fermi level.", "The resistivity times λ is 34.1 × 10⁻¹⁶ Ω m² in the ab plane and 47.0 along c, with a harmonic mean of 37.5."]}, "run_times": {"this_property": ["r²SCAN single point with band energies (9 atoms, 150 k-points, bands at 37 k-points): 20 s on 4 vCPUs (AMD EPYC).", "r²SCAN single point with band energies, 6 runs (9 atoms, 150 k-points): from 12 s (bands at 88 k-points) to 24 s (bands at 320 k-points) on 16 vCPUs (AMD EPYC), summing to 1.9 min.", "BoltzTraP2, band interpolation and Boltzmann transport, 4 runs (9 atoms): from 3 s (6 bands, 37 irreducible k-points) to 4 s (6 bands, 522 irreducible k-points) on 4 vCPUs (AMD EPYC), summing to 14 s.", "Together these used 32 vCPU-minutes."]}}